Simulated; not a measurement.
{"material": "amorphous SiO₂/largely crystalline HfO₂ with an oxide layer of 75% Ga and 25% Nb", "family": "dipole layers between amorphous silica and largely crystalline hafnia", "design": {"dopant": "Nb", "codopant": "Ga", "share": 75}, "added_cations_1e14_per_cm2": {"Ga": 5.44, "Nb": 1.81}, "method": "Learned potentials made this structure. NEP89 quenched the two films, and PET-MAD relaxed them, and then, with every mass set to 25 u, melted the middle of the stack at 5000 K, held it at 3200 K for 4.5 ps, cooled it to 1400 K in 9 ps and then to 100 K, and relaxed it. r²SCAN at 500 eV (PAW, Γ point, dipole correction) then relaxed it for up to 12 steps, towards 0.12 eV/Å. Atoms tagged 0 stayed where the potentials put them, and those tagged 2 moved as one body. The undoped stacks' and crystalline oxides' values were calculated beforehand in the DFT code, with the same PAW files. A threshold shift is the vacuum step of a blank, which is the same stack with a layer of HfO₂, less this stack's.", "check_against_measurements": "This method missed its check: for six elements, differences between mean shifts were 0.32 V off, where 0.25 was allowed and predicting no change gives 0.44. That supports a large change's direction, and not its size. The other quantities are unchecked. No measured shift was compared for Ga. No measured shift was compared for Nb.", "limits": "There is no silicon channel, gate metal or fixed charge, and the layer was put at the interface by hand. The potentials have no explicit long-range electrostatics. PET-MAD's energies favour large dipoles more than r²SCAN's do, so it probably exaggerates differences between layers. The slab's free faces can set its gap. The melt's height is fixed by an assumed volume for each oxide, which the added thickness mostly repeats.", "note": "This is one small glass. Its step scatters from glass to glass by 0.6 to 1.2 V, depending on the layer, so only the mean of many is a prediction. A state's shares are as the DFT code divides it among the atoms, and another division would give other shares.", "zero_of_the_shifts": "The blank only adds HfO₂ to HfO₂, which should shift nothing, yet its vacuum step lies 0.26 ± 0.05 V from that of the stack with no layer, for an unknown cause. So the zero of these shifts is unsure by about that much, and those from the blank were mostly more negative than the measured ones.", "threshold_shift_of_all_cells_V": {"mean": 0.107, "standard_error": 0.062, "cells": 126, "mean_from_the_stack_with_no_layer": 0.369}, "r2SCAN": {"vacuum_step_hafnia_less_silica_eV": -0.823, "slab_gap_eV": 3.724, "highest_filled_state_shares": {"Si": 0.0, "O": 0.95, "Hf": 0.05, "Nb": 0.0, "Ga": 0.0}, "lowest_empty_state_shares": {"Si": 0.02, "O": 0.39, "Hf": 0.04, "Nb": 0.51, "Ga": 0.04}, "threshold_shift_V": -0.96, "largest_force_left_eV_per_angstrom": 0.033, "dopants": {"Ga": {"effective_coordination_number": 3.84, "oxygen_bond_angstrom": 1.84, "share_of_its_oxygens_on_Si": 0.37, "share_of_its_oxygens_on_Hf": 0.53}, "Nb": {"effective_coordination_number": 3.81, "oxygen_bond_angstrom": 1.84, "share_of_its_oxygens_on_Si": 0.12, "share_of_its_oxygens_on_Hf": 0.62}}, "Si_O_Si_bridges": 43, "oxygens_on_one_Si": 10, "O_O_bonds": 0}, "structure_from_the_learned_potentials": {"cell_angstrom": [10.5, 10.5, 29.0], "elements": "Si Si Si O O Si O Si O O O O O Si O Si O Si O O O Si O O Si O O O O O Si Si Si O Si Si O Si O O O O Si O Si O O O O O Si Si O O O Si Si O O O Si O O Si O O O O O O O O O O Hf O Hf Hf Hf O O Hf O O O O O O Hf Hf O Hf Hf O O Hf Hf O O Hf Hf Hf O O O Hf O Hf O Hf Hf O O O O O Hf O O Hf O O O O O O O O O O Hf O O O O O Hf O O Hf O O O Hf Nb Ga O O O O O Ga O O Ga O O O O Nb O Ga O Ga Ga O", "tags": "0111111110000101010111011111001000110011111001111100000000010000100101112111222211211221122121221212212121112212111211221111212112112221212222211111111111111111111111", "positions_angstrom": [[6.223, 4.49, 6.589], [5.952, 4.175, 9.702], [8.417, 2.583, 10.616], [4.218, 4.477, 13.009], [6.59, 8.188, 13.228], [1.66, 5.466, 10.65], [0.967, 5.053, 9.268], [0.171, 7.802, 12.286], [9.237, 7.612, 12.978], [4.187, 0.811, 5.938], [7.568, 8.087, 6.04], [6.368, 3.982, 8.117], [7.666, 4.291, 5.841], [3.672, 7.401, 11.239], [9.73, 7.758, 7.521], [3.626, 3.633, 11.771], [4.166, 2.169, 8.132], [7.869, 1.678, 13.534], [9.373, 4.705, 7.775], [8.563, 1.91, 12.072], [3.39, 2.133, 12.346], [3.415, 0.696, 11.652], [4.89, 8.663, 6.393], [0.716, 6.434, 11.573], [7.714, 7.174, 12.575], [5.83, 5.759, 9.867], [7.623, 7.321, 10.932], [6.964, 10.075, 10.791], [3.679, 10.112, 8.232], [10.27, 10.38, 7.249], [7.446, 0.084, 9.371], [9.988, 9.17, 8.263], [6.169, 7.696, 6.849], [6.127, 0.39, 8.414], [6.34, 7.258, 9.955], [3.834, 5.784, 13.896], [9.416, 6.224, 5.492], [9.2, 7.764, 5.986], [9.734, 3.407, 10.162], [2.111, 4.141, 11.457], [4.238, 10.211, 12.737], [0.082, 9.022, 11.229], [1.42, 9.445, 10.417], [8.571, 9.499, 8.94], [10.389, 3.931, 8.788], [5.123, 8.023, 10.787], [8.246, 1.48, 9.46], [7.138, 3.566, 10.598], [3.086, 6.203, 10.33], [5.39, 7.802, 17.743], [9.216, 4.729, 6.145], [3.746, 9.859, 6.612], [6.428, 7.874, 8.472], [5.076, 3.48, 5.983], [2.205, 9.547, 6.071], [0.645, 10.102, 5.916], [0.906, 2.618, 6.246], [0.977, 9.071, 8.883], [0.717, 1.18, 5.444], [4.583, 3.632, 10.443], [3.995, 2.358, 6.512], [5.842, 6.102, 6.551], [2.51, 2.918, 6.12], [4.596, 0.791, 8.895], [4.503, 0.788, 10.468], [0.59, 2.769, 7.866], [10.373, 3.712, 5.569], [2.678, 8.601, 10.925], [10.183, 8.895, 5.22], [7.497, 5.683, 13.056], [6.642, 0.553, 13.381], [3.764, 7.013, 12.79], [9.718, 4.622, 21.958], [6.364, 10.485, 17.996], [8.055, 4.653, 17.889], [4.988, 6.083, 14.978], [0.969, 0.487, 22.25], [6.218, 8.395, 23.347], [2.714, 3.149, 23.35], [6.218, 9.869, 21.958], [4.357, 5.947, 20.036], [9.945, 2.01, 19.617], [6.218, 1.897, 21.765], [9.494, 9.124, 18.212], [4.539, 8.45, 19.969], [4.466, 1.852, 23.723], [0.968, 1.857, 23.723], [8.098, 5.411, 15.984], [4.602, 9.791, 18.439], [9.718, 3.151, 23.35], [2.719, 9.872, 21.964], [9.489, 7.518, 19.702], [6.215, 3.148, 23.349], [4.242, 3.287, 19.232], [0.968, 7.105, 23.723], [9.721, 8.4, 23.352], [6.136, 7.079, 19.618], [2.718, 1.899, 21.764], [4.307, 1.893, 15.03], [4.468, 0.485, 22.249], [4.466, 5.734, 22.243], [9.857, 2.297, 15.965], [6.221, 7.146, 21.761], [2.486, 6.01, 18.186], [7.964, 1.852, 23.721], [0.881, 9.916, 18.242], [8.978, 1.176, 14.599], [2.941, 1.932, 19.713], [7.969, 7.102, 23.716], [0.967, 5.739, 22.247], [4.239, 4.892, 18.224], [0.964, 4.299, 23.776], [8.399, 0.799, 19.956], [1.368, 3.207, 19.374], [0.835, 6.055, 20.164], [4.466, 4.294, 23.771], [0.746, 4.871, 18.547], [9.539, 6.303, 17.996], [9.724, 1.902, 21.766], [2.719, 8.398, 23.35], [5.119, 9.736, 15.668], [2.989, 1.015, 17.759], [1.238, 8.324, 13.4], [7.642, 8.47, 19.737], [7.966, 4.295, 23.772], [7.935, 5.994, 20.065], [9.72, 9.872, 21.963], [3.349, 7.946, 15.586], [8.256, 2.942, 16.979], [6.217, 4.619, 21.958], [2.662, 7.474, 19.676], [0.963, 9.426, 16.215], [4.469, 7.1, 23.716], [2.717, 7.149, 21.763], [9.728, 7.151, 21.764], [4.291, 0.513, 20.063], [7.967, 5.734, 22.245], [0.835, 8.488, 19.761], [2.715, 4.622, 21.961], [7.968, 0.484, 22.25], [4.47, 9.542, 23.774], [7.966, 9.544, 23.775], [0.97, 9.548, 23.78], [5.681, 7.858, 15.759], [2.949, 2.179, 16.208], [5.097, 0.443, 14.384], [0.48, 4.098, 16.7], [9.448, 3.894, 19.165], [0.157, 6.738, 15.555], [7.632, 8.117, 15.987], [1.376, 1.999, 15.33], [6.028, 9.586, 12.182], [9.847, 3.928, 14.385], [3.336, 3.906, 16.672], [0.692, 4.962, 15.072], [2.699, 8.937, 18.22], [10.353, 1.239, 17.725], [6.188, 5.335, 18.184], [2.278, 5.678, 14.482], [1.633, 8.043, 15.22], [1.958, 0.402, 10.96], [7.905, 10.03, 18.723], [1.064, 0.696, 20.007], [8.05, 4.542, 14.322], [8.986, 7.045, 16.279], [7.142, 3.009, 14.061]]}, "structure_after_r2SCAN": {"cell_angstrom": [10.5, 10.5, 29.0], "elements": "Si Si Si O O Si O Si O O O O O Si O Si O Si O O O Si O O Si O O O O O Si Si Si O Si Si O Si O O O O Si O Si O O O O O Si Si O O O Si Si O O O Si O O Si O O O O O O O O O O Hf O Hf Hf Hf O O Hf O O O O O O Hf Hf O Hf Hf O O Hf Hf O O Hf Hf Hf O O O Hf O Hf O Hf Hf O O O O O Hf O O Hf O O O O O O O O O O Hf O O O O O Hf O O Hf O O O Hf Nb Ga O O O O O Ga O O Ga O O O O Nb O Ga O Ga Ga O", "tags": "0111111110000101010111011111001000110011111001111100000000010000100101112111222211211221122121221212212121112212111211221111212112112221212222211111111111111111111111", "positions_angstrom": [[6.223, 4.49, 6.589], [5.93, 4.188, 9.697], [8.398, 2.597, 10.609], [4.183, 4.492, 13.002], [6.544, 8.214, 13.204], [1.631, 5.504, 10.632], [0.964, 5.057, 9.248], [0.127, 7.835, 12.262], [9.196, 7.645, 12.956], [4.187, 0.811, 5.938], [7.568, 8.087, 6.04], [6.368, 3.982, 8.117], [7.666, 4.291, 5.841], [3.64, 7.426, 11.229], [9.73, 7.758, 7.521], [3.593, 3.661, 11.757], [4.166, 2.169, 8.132], [7.8, 1.709, 13.517], [9.373, 4.705, 7.775], [8.522, 1.935, 12.069], [3.349, 2.159, 12.309], [3.388, 0.718, 11.632], [4.89, 8.663, 6.393], [0.662, 6.475, 11.523], [7.672, 7.2, 12.568], [5.796, 5.769, 9.859], [7.592, 7.322, 10.924], [6.955, 10.069, 10.784], [3.679, 10.112, 8.232], [10.27, 10.38, 7.249], [7.444, 0.084, 9.371], [9.988, 9.17, 8.263], [6.169, 7.696, 6.849], [6.127, 0.39, 8.414], [6.31, 7.265, 9.953], [3.782, 5.797, 13.885], [9.416, 6.224, 5.492], [9.2, 7.764, 5.986], [9.723, 3.413, 10.158], [2.083, 4.193, 11.456], [4.193, 10.228, 12.716], [0.054, 9.071, 11.221], [1.4, 9.474, 10.412], [8.571, 9.499, 8.94], [10.389, 3.931, 8.788], [5.09, 8.04, 10.767], [8.237, 1.484, 9.463], [7.12, 3.578, 10.585], [3.047, 6.25, 10.299], [5.318, 7.789, 17.71], [9.216, 4.729, 6.145], [3.746, 9.859, 6.612], [6.428, 7.874, 8.472], [5.076, 3.48, 5.983], [2.205, 9.547, 6.071], [0.645, 10.102, 5.916], [0.906, 2.618, 6.246], [0.977, 9.071, 8.883], [0.717, 1.18, 5.444], [4.552, 3.652, 10.43], [3.995, 2.358, 6.512], [5.842, 6.102, 6.551], [2.51, 2.918, 6.12], [4.596, 0.791, 8.895], [4.495, 0.795, 10.464], [0.59, 2.769, 7.866], [10.373, 3.712, 5.569], [2.653, 8.639, 10.941], [10.183, 8.895, 5.22], [7.457, 5.715, 13.059], [6.574, 0.587, 13.346], [3.723, 7.021, 12.773], [9.591, 4.584, 21.925], [6.235, 10.47, 18.0], [7.94, 4.66, 17.884], [4.937, 6.092, 14.962], [0.842, 0.449, 22.218], [6.091, 8.358, 23.315], [2.587, 3.111, 23.317], [6.091, 9.831, 21.926], [4.237, 5.921, 20.009], [9.82, 1.981, 19.592], [6.09, 1.859, 21.732], [9.38, 9.091, 18.172], [4.421, 8.417, 19.931], [4.339, 1.814, 23.69], [0.84, 1.819, 23.69], [7.998, 5.438, 15.984], [4.472, 9.773, 18.416], [9.59, 3.113, 23.317], [2.592, 9.834, 21.932], [9.38, 7.494, 19.682], [6.087, 3.11, 23.317], [4.102, 3.26, 19.241], [0.84, 7.067, 23.691], [9.594, 8.362, 23.319], [6.016, 7.053, 19.585], [2.591, 1.862, 21.732], [4.176, 1.865, 14.982], [4.34, 0.448, 22.217], [4.338, 5.696, 22.21], [9.76, 2.298, 15.959], [6.094, 7.108, 21.728], [2.372, 5.966, 18.171], [7.836, 1.815, 23.688], [0.766, 9.886, 18.21], [8.881, 1.185, 14.593], [2.806, 1.892, 19.688], [7.841, 7.065, 23.684], [0.84, 5.701, 22.214], [4.122, 4.849, 18.214], [0.836, 4.262, 23.744], [8.282, 0.757, 19.92], [1.231, 3.168, 19.372], [0.715, 6.031, 20.137], [4.339, 4.256, 23.738], [0.628, 4.832, 18.54], [9.451, 6.28, 17.978], [9.596, 1.864, 21.734], [2.591, 8.36, 23.317], [5.072, 9.746, 15.646], [2.852, 0.983, 17.731], [1.199, 8.329, 13.378], [7.53, 8.438, 19.709], [7.839, 4.257, 23.74], [7.82, 5.958, 20.016], [9.593, 9.834, 21.93], [3.29, 7.973, 15.547], [8.161, 2.964, 16.946], [6.09, 4.581, 21.925], [2.546, 7.44, 19.647], [0.874, 9.402, 16.179], [4.342, 7.063, 23.684], [2.589, 7.111, 21.73], [9.601, 7.113, 21.731], [4.155, 0.48, 20.038], [7.839, 5.696, 22.213], [0.718, 8.459, 19.726], [2.587, 4.584, 21.929], [7.84, 0.446, 22.217], [4.342, 9.504, 23.742], [7.839, 9.506, 23.743], [0.843, 9.51, 23.747], [5.626, 7.867, 15.737], [2.84, 2.147, 16.177], [5.047, 0.453, 14.371], [0.406, 4.08, 16.678], [9.331, 3.866, 19.144], [0.102, 6.72, 15.562], [7.577, 8.132, 15.943], [1.271, 1.977, 15.299], [5.992, 9.622, 12.171], [9.764, 3.945, 14.38], [3.233, 3.869, 16.65], [0.638, 4.951, 15.059], [2.58, 8.895, 18.188], [10.242, 1.219, 17.699], [6.061, 5.29, 18.163], [2.225, 5.693, 14.466], [1.568, 8.023, 15.197], [1.937, 0.439, 10.919], [7.786, 9.993, 18.684], [0.933, 0.654, 19.978], [7.97, 4.561, 14.331], [8.923, 7.055, 16.269], [7.061, 3.033, 14.04]]}, "run_times": ["melt and quench of 2 cells with the learned potential PET-MAD, 64 runs (166 atoms): 2,062 to 4,913 s each on 4 vCPUs (AMD EPYC, Intel Xeon).", "r²SCAN relaxation, 128 runs (166 atoms): 105 to 1,262 s each on 16 vCPUs (AMD EPYC, Intel Xeon).", "HSE06 single point, 4 runs (166 atoms): 441 to 734 s each on 16 vCPUs (AMD EPYC)."]}